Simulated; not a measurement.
{"material": "amorphous B₃₅C₂₈N₂₇H₁₀ at 2.895 g/cm³", "family": "covalent amorphous films", "design": {"base": "B", "second": "N", "second_percent": 27, "third": "H", "third_percent": 10, "fourth": "C", "fourth_percent": 28, "packing": 89}, "nominal_atomic_percent": {"B": 35.0, "C": 28.0, "H": 10.0, "N": 27.0}, "method": "One cell of this glass, which learned potentials quenched from the melt and DFT then relaxed. One cell's values scatter about the glass's. Springs hindered gas molecules from forming while it was hot, and where there is Si they also hinder any O from bonding to C or H. The density is an input. So fast a quench leaves far more dangling bonds than a real film has, and the composition may really crystallise or unmix. VASP then calculated the cells in r²SCAN+rVV10 at one k-point, without spin. A cell counts as relaxed if no force is over 0.15 eV/Å. A learned potential proposes how the ions follow a strain or a field, and directions in which it slides are pinned. That can leave one cell's modulus a fifth too high. The moduli are Voigt's averages, an upper bound. Neighbours are counted within 0.4 Å of the sum of their covalent radii but not across four-membered rings, and their means are over the atoms other than hydrogen. The mean bond length averages each kind of bond's median, and leaves out bonds to hydrogen. The formation energy is from the elements' crystals and molecules, whose runs had their own cutoff and k-meshes, with no correction. The electrons' responses are plain r²SCAN's. The spectrum is of independent electrons on a finer mesh, with the empty bands raised by HSE06's shift. The index is at 633 nm, from ε∞ in a finite field, with that spectrum's dispersion. A defect's absorption can pull a cell's index below √ε∞.", "check_against_measurements": {"summary": "Against measurements on deposited films, at their measured densities, this method's mean error, and its root-mean-square error in a change, were: Young's modulus 15% high and 31% (9 cases, and 4 with no value); index 31% high and 76% (10 cases, and 7 with no value); dielectric constant κ 4% low and 23% (13 cases, and 1 with no value). Over amorphous materials of all sorts, they were 1% high and 2% for 50 bond lengths, and 1% high and 13% for 53 coordination numbers. The index did no better than predicting no change. No formation energy or thermal conductivity was compared.", "properties": {"Young's modulus": {"bar": "missed, with an error in a change of 31%, against a bar of 22% and 143% for predicting no change", "least_change_taken_as_resolved": "37%"}, "dielectric constant κ": {"bar": "missed, with an error in a change of 23%, against a bar of 15% and 40% for predicting no change", "least_change_taken_as_resolved": "27%"}, "mean bond length": {"bar": "missed, with an error in a change of 2.7% among films, against a bar of 2% and 22% for predicting no change", "least_change_taken_as_resolved": "4%"}, "mean coordination number": {"bar": "missed, with an error in a change of 13% (15% among films), against a bar of 10% and 69% for predicting no change", "least_change_taken_as_resolved": "17%"}}, "failed": {"refractive index": "an error in a change of 76%, against a bar of 3.5% and 18% for predicting no change"}}, "atoms_in_the_cell": {"B": 39, "C": 31, "H": 11, "N": 30}, "density_g_per_cm3": 2.895, "youngs_modulus_gpa": 475.151, "mean_coordination": 3.69, "mean_bond_length_angstrom": 1.537, "formation_energy_ev_per_atom": -0.21, "pressure_gpa": 19.315, "static_dielectric_constant": 9.562, "refractive_index": 2.778, "bulk_modulus_gpa": 290.226, "shear_modulus_gpa": 193.601, "electronic_dielectric_constant": 6.446, "hse06_gap_between_levels_at_gamma_ev": 1.271, "failures": [], "structure_from_the_learned_potential": {"cubic_cell_side_angstrom": 8.891, "positions_angstrom": {"B": [[0.705, 1.441, 6.994], [3.383, 8.446, 5.534], [8.381, 0.958, 3.268], [8.024, 2.991, 1.606], [5.689, 7.304, 6.195], [6.712, 1.256, 3.858], [7.723, 6.339, 8.37], [4.411, 5.204, 1.579], [5.134, 4.085, 7.867], [0.711, 8.114, 2.155], [2.311, 6.317, 0.821], [2.46, 6.859, 7.322], [7.406, 2.603, 7.468], [7.19, 5.405, 6.142], [0.395, 5.587, 4.988], [3.758, 2.134, 2.577], [3.652, 4.465, 3.704], [4.721, 2.625, 4.874], [7.905, 1.42, 5.332], [0.652, 5.214, 7.107], [0.955, 8.355, 6.524], [8.84, 8.545, 0.035], [2.016, 0.016, 8.751], [3.203, 1.997, 6.92], [0.022, 5.324, 1.669], [6.317, 6.757, 2.054], [1.538, 5.79, 3.444], [3.538, 4.362, 6.313], [7.281, 6.17, 3.745], [2.201, 3.983, 1.74], [1.975, 2.184, 3.2], [7.499, 4.547, 8.535], [0.892, 3.255, 5.66], [5.835, 3.467, 2.898], [0.706, 3.347, 8.69], [7.48, 3.622, 4.665], [4.963, 5.724, 7.486], [1.258, 1.643, 1.67], [3.276, 2.314, 0.081]], "C": [[4.301, 0.089, 8.156], [0.61, 6.883, 4.17], [6.434, 8.188, 7.181], [4.313, 1.943, 1.215], [4.17, 7.763, 8.686], [1.884, 1.441, 4.563], [5.256, 6.803, 8.733], [3.69, 3.467, 7.67], [7.222, 8.533, 0.43], [0.724, 0.501, 4.286], [1.834, 2.074, 6.026], [3.593, 7.246, 3.513], [5.652, 1.434, 6.68], [3.166, 0.928, 8.169], [4.251, 1.35, 3.826], [5.444, 1.15, 1.2], [0.246, 6.936, 8.751], [0.074, 0.283, 5.576], [6.632, 7.425, 8.417], [8.142, 8.306, 2.733], [1.344, 8.118, 3.668], [5.989, 0.454, 2.312], [5.629, 0.475, 7.731], [2.726, 8.287, 3.668], [6.375, 0.847, 0.098], [3.011, 5.945, 3.585], [5.366, 0.34, 3.595], [3.109, 0.601, 4.399], [6.921, 8.24, 1.883], [4.968, 7.737, 3.973], [8.117, 7.405, 3.921]], "H": [[7.053, 1.678, 8.889], [3.039, 4.159, 8.196], [0.557, 3.899, 3.13], [7.8, 7.933, 4.832], [6.19, 3.508, 0.95], [7.073, 5.546, 0.28], [7.382, 8.55, 6.792], [7.038, 4.865, 2.145], [3.692, 6.289, 5.888], [1.209, 4.335, 7.976], [5.261, 5.815, 3.65]], "N": [[8.547, 2.826, 5.033], [0.997, 4.651, 2.596], [1.848, 2.814, 0.692], [1.166, 4.684, 5.807], [3.012, 5.131, 1.146], [6.462, 3.585, 8.065], [5.846, 6.641, 3.556], [5.908, 5.894, 6.233], [3.966, 3.916, 5.042], [6.657, 3.233, 1.803], [8.048, 5.236, 7.287], [8.806, 2.038, 2.246], [8.812, 2.499, 7.74], [4.826, 4.42, 2.741], [4.684, 7.836, 5.388], [2.826, 3.321, 2.918], [8.562, 4.082, 0.65], [0.809, 0.171, 7.796], [5.318, 6.17, 1.127], [2.358, 7.947, 6.326], [6.913, 1.828, 6.391], [4.596, 1.889, 6.158], [3.513, 5.821, 6.779], [6.223, 2.857, 4.189], [1.02, 6.539, 7.56], [0.86, 6.489, 1.133], [7.548, 5.728, 2.298], [2.815, 7.42, 8.845], [1.13, 0.204, 1.106], [7.767, 5.138, 4.779]]}}, "structure_relaxed_by_dft": {"cubic_cell_side_angstrom": 8.891, "positions_angstrom": {"B": [[0.77, 1.49, 7.105], [3.376, 8.413, 5.509], [8.387, 0.951, 3.246], [8.001, 2.975, 1.592], [5.687, 7.332, 6.214], [6.702, 1.249, 3.833], [7.695, 6.33, 8.347], [4.417, 5.199, 1.588], [5.139, 4.07, 7.838], [0.77, 8.239, 2.18], [2.294, 6.28, 0.754], [2.472, 6.894, 7.301], [7.417, 2.582, 7.495], [7.156, 5.394, 6.152], [0.335, 5.558, 4.985], [3.789, 2.176, 2.6], [3.676, 4.462, 3.741], [4.718, 2.628, 4.9], [7.879, 1.371, 5.333], [0.665, 5.266, 7.083], [0.901, 8.18, 6.555], [8.82, 8.556, 0.047], [2.007, 0.015, 8.713], [3.188, 1.986, 6.942], [0.015, 5.293, 1.619], [6.298, 6.777, 2.05], [1.575, 5.791, 3.381], [3.557, 4.363, 6.353], [7.263, 6.138, 3.74], [2.218, 3.981, 1.748], [1.98, 2.16, 3.238], [7.497, 4.546, 8.515], [0.88, 3.246, 5.663], [5.846, 3.48, 2.911], [0.69, 3.326, 8.747], [7.47, 3.576, 4.674], [4.967, 5.721, 7.485], [1.272, 1.674, 1.707], [3.288, 2.302, 0.09]], "C": [[4.295, 0.101, 8.193], [0.651, 6.828, 4.127], [6.427, 8.204, 7.2], [4.321, 1.964, 1.233], [4.159, 7.773, 8.68], [1.822, 1.404, 4.603], [5.227, 6.785, 8.71], [3.687, 3.469, 7.677], [7.21, 8.531, 0.443], [0.684, 0.448, 4.276], [1.8, 2.053, 6.036], [3.624, 7.22, 3.528], [5.65, 1.435, 6.714], [3.143, 0.949, 8.179], [4.264, 1.36, 3.848], [5.45, 1.179, 1.238], [0.203, 6.96, 8.718], [8.803, 0.026, 5.462], [6.61, 7.419, 8.426], [8.163, 8.252, 2.697], [1.365, 8.089, 3.661], [6.062, 0.522, 2.377], [5.625, 0.489, 7.768], [2.741, 8.288, 3.704], [6.369, 0.858, 0.123], [3.068, 5.954, 3.586], [5.362, 0.33, 3.625], [3.069, 0.642, 4.265], [6.913, 8.243, 1.896], [4.986, 7.746, 3.986], [8.248, 7.257, 3.691]], "H": [[7.058, 1.698, 0.044], [3.059, 4.175, 8.222], [0.56, 3.937, 3.14], [8.022, 8.185, 5.122], [6.199, 3.552, 0.949], [7.018, 5.524, 0.266], [7.379, 8.575, 6.853], [7.016, 4.841, 2.119], [3.709, 6.27, 5.862], [1.231, 4.525, 7.988], [5.285, 5.805, 3.638]], "N": [[8.544, 2.785, 5.038], [1.008, 4.671, 2.58], [1.85, 2.835, 0.706], [1.133, 4.69, 5.764], [3.027, 5.122, 1.153], [6.474, 3.573, 8.07], [5.857, 6.649, 3.574], [5.891, 5.91, 6.215], [3.981, 3.918, 5.08], [6.657, 3.266, 1.81], [8.044, 5.237, 7.279], [8.77, 2.007, 2.218], [8.854, 2.531, 7.761], [4.833, 4.414, 2.766], [4.689, 7.884, 5.398], [2.819, 3.316, 2.958], [8.551, 4.065, 0.645], [0.759, 0.18, 7.755], [5.301, 6.179, 1.137], [2.37, 7.982, 6.304], [6.932, 1.805, 6.422], [4.598, 1.893, 6.176], [3.496, 5.825, 6.757], [6.229, 2.841, 4.184], [0.95, 6.691, 7.415], [0.859, 6.378, 0.989], [7.533, 5.711, 2.267], [2.781, 7.408, 8.797], [1.146, 0.221, 1.094], [7.739, 5.11, 4.772]]}}, "run_times": ["melt and quenches on learned NEPs in LAMMPS, and an anneal on PET-MAD-S 1.6, 6 runs (108 to 111 atoms): 6,543 to 6,775 s each on 4 vCPUs (AMD EPYC).", "r²SCAN+rVV10 relaxation in VASP, 5 runs (108 to 111 atoms): 376 to 1,231 s each on 16 vCPUs (AMD EPYC, Intel Xeon).", "r²SCAN response to a field in VASP, 3 runs (109 to 111 atoms): 729 to 1,214 s each on 16 vCPUs (AMD EPYC).", "r²SCAN+rVV10 force constants in VASP, 2 runs (109 to 111 atoms): 737 to 2,155 s each on 16 vCPUs (AMD EPYC).", "r²SCAN+rVV10 elastic constants in VASP, 4 runs (108 to 111 atoms): 806 to 1,232 s each on 16 vCPUs (AMD EPYC).", "HSE06 levels in VASP, 3 runs (109 to 111 atoms): 43 to 93 s each on 16 vCPUs (AMD EPYC, Intel Xeon).", "r²SCAN optical spectrum in VASP, 3 runs (109 to 111 atoms): 192 to 445 s each on 16 vCPUs (AMD EPYC, Intel Xeon).", "r²SCAN+rVV10 force constants in VASP, with no result: 550 s on 16 vCPUs (AMD EPYC).", "r²SCAN+rVV10 elastic constants in VASP, with no result: 404 s on 16 vCPUs (AMD EPYC)."]}